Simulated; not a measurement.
{"formula": "Na3LiTh2Te6", "space_group": "C2/m", "property": "refractive index and optical absorption", "method": {"name": "r²SCAN+rVV10 by independent particles, moved to HSE06's gap, without excitons, local fields, phonons or spin–orbit coupling", "program": "dft", "known_error": "In our tests on 54 crystals with direct gaps over 1.2 eV, it missed the refractive index measured below the gap by 3% on average, while Abbe numbers were about a quarter too high, and absorption near the edge was often only half the measured."}, "notes": ["If p, d or f levels of Te form a band edge, spin–orbit coupling mixes them, which can brighten a weak or forbidden transition, though not one that parity forbids.", "The onsets share the error of HSE06's gap. In our tests on 150 semiconductors to which it gave 1 to 4 eV, HSE06 missed the measured gap by 0.3 eV on average, and was up to about 1 eV too narrow in ionic ones.", "Coordinates of k are in the reciprocal axes of the conventional cell.", "The remaining notes are on the crystal's structure and ground state.", "The gap in r²SCAN+rVV10 is typically 20 to 30% too narrow, by our tests.", "With spin–orbit coupling a gap in r²SCAN+rVV10 is usually too narrow, so it needn't be nearer the real one than the gap without."], "caution": "Some of these results are doubtful; see the notes after them.", "structure": {"cell": {"a": 7.774, "b": 13.458, "c": 7.817, "beta": 109.37}, "sites": [["Na", "2a", 0, 0, 0], ["Na", "4g", 0, 0.3335, 0], ["Li", "2d", 0, 0.5, 0.5], ["Th", "4h", 0, 0.1668, 0.5], ["Te", "4i", 0.2445, 0, 0.7397], ["Te", "8j", 0.2467, 0.3327, 0.738]], "relaxed_in": "r²SCAN+rVV10", "starting_structure": "a calculated one from the Alexandria database"}, "values": {"refractive_index_at_long_wavelengths": 2.62, "electronic_permittivity": 6.88, "refractive_index_at_589_nm": 2.98, "refractive_index_at_589_nm_by_polarisation": {"perpendicular to the ab plane": 2.82, "along b": 3.06, "along a": 3.06}, "birefringence_at_long_wavelengths": 0.145, "birefringence_at_589_nm": 0.242, "abbe_number": null, "onset_of_direct_absorption_at_1_per_μm_eV": 2.6, "onset_above_band_gap_eV": 0.42, "onset_of_direct_absorption_at_10_per_μm_eV": 2.83, "direct_absorption_at_589_nm_per_μm": 0, "efficiency_of_an_ideal_solar_cell_0.5_μm_thick_by_direct_absorption_percent": 9.4}, "ground_state": {"method": "r²SCAN+rVV10", "program": "dft", "energy_above_hull_meV_per_atom": 6, "magnetic_order": "none"}, "notes_on_the_results": {"notes": ["Every transition is moved up by 0.25 eV, which makes the least direct gap 2.18 eV, as in HSE06. That is also its band gap.", "The transition across r²SCAN+rVV10's least direct gap, at the zone-boundary point k = (0, 1, 0), is forbidden or nearly so: its Kane energy 2|p|²/m is under 0.01 eV. The first transition at that point whose mean Kane energy is 1 eV or more lies 0.75 eV higher.", "Direct absorption that is under 1 per μm, but can still matter in a thick piece, begins at the least direct gap of 2.18 eV.", "The polarisations' onsets lie close together: their spread, from where one reaches 1 per μm to where all do, is 0.08 eV.", "Up to 9 eV, the mean ε₂, smoothed by 0.1 eV, has peaks of 10 at 3.1 eV and 9.5 at 6.0 eV.", "The mean index rises by 0.4859 from 656 to 486 nm, for an Abbe number of 4.1, which doesn't count, since the crystal absorbs at or near those wavelengths.", "Sunlight (AM1.5G) offers 10.9 mA/cm² above the band gap of 2.18 eV, of which a film 500 nm thick on a mirror, with no reflection at its front, absorbs 5.5. With only the radiative loss of a perfect absorber with that gap, a film's efficiency would be 9.4%.", "Spin–orbit coupling, which is left out, narrows the least direct gap by 0.08 eV, and may move the onsets by as much. The absorption at 589 nm could then be much stronger."]}, "run_times": {"this_property": ["HSE06 single point with band energies (12 atoms, 3×3×3 k-mesh, bands at 8 k-points): 42 s on 16 vCPUs (Intel Xeon).", "r²SCAN+rVV10 single point with independent-particle optics (12 atoms, 45 k-points, 166 bands, k·p interpolation between the k-points): 3.6 min on 4 vCPUs (Intel Xeon).", "r²SCAN+rVV10 single point with independent-particle optics (12 atoms, 45 k-points, 1 k-point for the optics, 48 empty bands): 59 s on 4 vCPUs (Intel Xeon).", "Together these used 30 vCPU-minutes."]}}